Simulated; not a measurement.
{"formula": "Sc3HfCu4", "space_group": "R-3m", "property": "optical response and colour of a metal", "method": {"name": "r²SCAN", "program": "dft", "known_error": "In our tests on 21 metals, its reflectance near 633 nm missed the measured one by 4 percentage points in the median, but by 19 to 28 in copper, TiN and AuAl₂, and in an earlier test by 38 in VN."}, "notes": ["The spectrum is that of independent particles, without local fields or spin–orbit coupling. The free electrons' damping isn't calculated, but taken as 0.1 eV. The transitions between bands are smeared by 0.1 eV, and their lifetimes, which would smooth peaks and dips, are left out.", "A reflectance is a flat surface's at normal incidence, and the colour is that of its mirror reflection in daylight. They and ε are means over polarisations. The film is free-standing and has that mean ε, and the sunlight is AM1.5G. The sphere is far smaller than the wavelength, and a value for a range is a mean over photon energy. The dip is the lowest clear local minimum from 390 to 750 nm, and its place is only rough.", "r²SCAN puts the filled d bands of Cu too high, so any transitions from them begin too low, in a true metal by some tenths of an eV.", "The lowest plasmon is taken as the first energy at which ε₁ rises through zero with an ε₂ under 2, or under 5 if that zero is sharp. The strongest peak of energy loss can lie far higher. Over 8 eV ε₁ often grazes zero, so the plasmon can be many eV wide, and another zero could have counted. Its energy hasn't been tested against measurement."], "values": {"unscreened_plasma_energy_of_free_electrons_eV": 4.49, "least_unscreened_plasma_energy_over_polarisations_eV": 4.35, "polarisation_of_plasmon_and_onset": "none, as they are those of the mean ε", "lowest_plasmon_eV": 13.33, "interband_onset_eV": null, "reflectance_percent": {"450 nm": 31, "550 nm": 40, "633 nm": 45, "650 nm": 46}, "permittivity_at_633_nm": {"ε1": -1.7, "ε2": 8.8}, "dip_in_reflectance": {"wavelength_nm": 460, "reflectance_percent": 31}, "interband_ε2": {"0.5 eV": 71, "0.75 eV": 43, "1 eV": 19, "1.25 eV": 12, "1.5 eV": 9.4, "2 eV": 8.6, "3 eV": 8.6, "5 eV": 7.5}, "plasmonic_quality_−ε1/ε2_at_633_nm": 0.19, "colour_CIELAB": {"L*": 69, "a*": 2, "b*": 10, "C*": 10}, "sunlight_absorbed_by_an_opaque_piece_percent": 43, "daylight_through_a_10_nm_film_percent": 46, "width_of_hyperbolic_range_eV": 0.0, "absorption_of_a_small_sphere_in_water_um2_per_um3": {"400 to 700 nm": 24, "700 to 1350 nm": 9.0}, "mean_interband_ε2_from_800_to_2500_nm": 28}, "structure": {"cell": {"a": 4.573, "c": 22.382}, "sites": [["Sc", "3a", 0, 0, 0], ["Sc", "6c", 0, 0, 0.2519], ["Hf", "3b", 0, 0, 0.5], ["Cu", "6c", 0, 0, 0.128], ["Cu", "6c", 0, 0, 0.3776]], "relaxed_in": "r²SCAN", "starting_structure": "a calculated one from the Alexandria database"}, "ground_state": {"method": "r²SCAN", "program": "dft", "energy_above_hull_meV_per_atom": 26, "magnetic_order": "none"}, "notes_on_the_results": {"notes": ["The free electrons' plasma energy is 4.49 eV (4.6 across c and 4.4 along c). The mean ε₁ first rises through zero at 2.34 eV, but with an ε₂ of 8.1 that is too damped to count as a plasmon. The lowest zero that is sharp, or has little loss, is the plasmon at 13.33 eV.", "Up to 8 eV, the mean ε₂ of the transitions between bands has local peaks of 11 at 3.7 eV and 11 at 5.5 eV. It is already over 1 at 0.3 eV, the lowest energy that is looked at, so no onset is given. A clear window, in which it stays under 1 just above the plasmon, is looked for only where the plasmon lies under 5 eV.", "Between 0.5 and 5 eV, a small sphere of it in water absorbs with its most prominent peak at 4.84 eV, where its cross-section for each volume is 52 μm² per μm³ and ε is 0.83 + 7.4i. The sphere's plasmon needs ε₁ near −3.5 and a small ε₂."]}, "run_times": {"this_property": ["r²SCAN single point with independent-particle optics (8 atoms, 500 k-points, 130 bands, k·p interpolation between the k-points): 1.7 min on 4 vCPUs (AMD EPYC)."]}}